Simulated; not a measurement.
{"formula": "Ca4PrO(BO3)3", "space_group": "Cm", "property": "relaxed structure and ground state", "method": {"name": "B3LYP", "program": "our DFT code", "in_general": "The crystal is relaxed with density functional theory in our DFT code, a plane-wave PAW code, using B3LYP, a hybrid functional that was fitted to molecules, with a fifth of exact exchange, with spin. DFT starts from a learned potential's guess (PET-MAD or PET-OMat) where that lies near the starting structure, and from the starting structure too where the guess goes far. A few collinear magnetic orders are tried wherever a moment survives, and the relaxation keeps the starting symmetry unless such an order lowers it. All this is at 0 K, for perfectly ordered crystals, without zero-point energy, spin–orbit coupling, a Hubbard U or long-range dispersion forces. Here r²SCAN relaxes each crystal first and searches its magnetic orders. B3LYP then relaxes it again on a coarser k-mesh, and its energy is corrected to the usual mesh by the change that r²SCAN shows between the two. In HSE06, where we tested it, that leaves an error of about 2 meV per atom in an insulator, and up to 20 in a metal. Where both functionals give a crystal no moments and a gap of over 0.15 eV, and r²SCAN shows that the coarser mesh displaces its structure, that is corrected in the same way.", "caveats": ["Holding 4f in the core can leave false steps in formation energy against La and Lu, which keep it in the valence. We haven't measured them in B3LYP. A frozen 4f shell overstates the lanthanides' contraction. In our r²SCAN tests against measured cells, insulators' volumes were typically 2% too large with Pr or Nd and 1 to 2% too small with Dy to Tm, against 0.5% too large with Y, La or Lu.", "Pr's filled 4f level can really lie above the anions' bands, and narrow the gap greatly. Pr₂O₃'s measured optical gap is 3.9 eV (quoted by Boust et al., arXiv:2110.00400), while in our test HSE06 gave 5.3 with that shell frozen.", "Our PAW files hold the 4f electrons of Pr in the core, as those of a trivalent ion, so its 4f moments and levels are left out unless a method treats that shell by name."]}, "notes": ["Pr is calculated as trivalent, with its 4f electrons held in the core, so their moment and levels are left out. Its PAW file is pslibrary's, regenerated by Quantum ESPRESSO 7.5's atomic code with an added f projector that was set by agreement with VASP."], "values": {"volume_Å3_per_atom": 13.17, "density_g_per_cm3": 3.46, "formation_energy_eV_per_atom": -3.255, "band_gap_eV": 6.3, "least_direct_gap_eV": 6.3, "magnetic_order_without_4f_moments": "none"}, "structure": {"cell": {"a": 8.206, "b": 16.187, "c": 3.642, "beta": 101.41}, "sites": [["Ca", "4b", 0, 0.114, 0], ["Ca", "4b", 0.1275, 0.3195, 0.3365], ["Pr", "2a", 0.3563, 0, 0.671], ["B", "2a", 0.7398, 0, 0.3756], ["B", "4b", 0.3095, 0.1963, 0.7532], ["O", "2a", 0.1761, 0, 0.0879], ["O", "2a", 0.5681, 0, 0.2823], ["O", "4b", 0.1572, 0.8295, 0.5566], ["O", "4b", 0.3239, 0.4259, 0.4218], ["O", "4b", 0.3205, 0.2712, 0.9339], ["O", "4b", 0.4494, 0.1476, 0.7628]], "relaxed_in": "B3LYP", "starting_structure": "a measured one from the Crystallography Open Database", "before_relaxation": {"space_group": "Cm", "cell": {"a": 8.177, "b": 16.157, "c": 3.629, "beta": 101.4}, "sites": [["Ca", "4b", 0, 0.1137, 0], ["Ca", "4b", 0.1243, 0.3187, 0.3302], ["Pr", "2a", 0.3552, 0, 0.6677], ["B", "2a", 0.7386, 0, 0.3763], ["B", "4b", 0.3105, 0.1943, 0.755], ["O", "2a", 0.1802, 0, 0.0821], ["O", "2a", 0.5646, 0, 0.2779], ["O", "4b", 0.1572, 0.8301, 0.5591], ["O", "4b", 0.3236, 0.4261, 0.4243], ["O", "4b", 0.3249, 0.2696, 0.948], ["O", "4b", 0.4513, 0.1459, 0.7547]]}}, "measured": ["Measured at an unlisted temperature: a = 8.177 Å, b = 16.157 Å, c = 3.629 Å and β = 101.40° (Yu et al., CrystEngComm, 2013; COD 7209847). The relaxed volume is 0.9% larger. In the measured cell, the relaxed fractional coordinates put every atom within 0.07 Å of its measured place."], "notes_on_the_results": {"notes": ["Relaxed Ca₄PrO(BO₃)₃: space group Cm, 18 atoms in the primitive cell, 13.17 Å³ per atom, 3.46 g/cm³", "Neighbours: Ca1 has 6 O at 2.33 to 2.44 Å [CaO₆ octahedron, angles 80 to 99°]. Ca2 has 8 O (6 at 2.34 to 2.55 and 2 at 2.96 to 3.03 Å). Pr has 6 O at 2.32 to 2.54 Å [PrO₆ octahedron, angles 75 to 104°; 2 more O at 3.19 Å]. B1 and B2 have 3 O at 1.37 to 1.39 Å. O1 has 2 Pr at 2.32 and 2.33 Å and 2 Ca at 2.33 Å. O2 has 1 B at 1.38 Å, 2 Pr at 2.45 and 2.54 Å and 2 Ca at 2.96 Å. O3 and O4 have 1 B at 1.38 Å and 3 Ca at 2.34 to 2.54 Å. O5 has 1 B at 1.37 Å and 4 Ca (3 at 2.35 to 2.55 and 1 at 3.03 Å). O6 has 1 B at 1.39 Å, 2 Ca at 2.36 and 2.39 Å and 1 Pr at 2.51 Å. The shortest Ca–B distance is 2.76 Å, Ca–Ca 3.63 Å, Pr–Pr 3.64 Å and Ca–Pr 3.84 Å.", "Formation energy: −3.255 eV per atom, from fcc Ca (space group Fm-3m), double hcp Pr (space group P6_3/mmc), α-rhombohedral B (space group R-3m) and O₂ molecules.", "Holding 4f in the core can leave false steps in formation energy against La and Lu, which keep it in the valence. We haven't measured them in B3LYP. A frozen 4f shell overstates the lanthanides' contraction. In our r²SCAN tests against measured cells, insulators' volumes were typically 2% too large with Pr or Nd and 1 to 2% too small with Dy to Tm, against 0.5% too large with Y, La or Lu. Pr's filled 4f level can really lie above the anions' bands, and narrow the gap greatly. Pr₂O₃'s measured optical gap is 3.9 eV (quoted by Boust et al., arXiv:2110.00400), while in our test HSE06 gave 5.3 with that shell frozen.", "Magnetism: no moments. Pr's 4f moment is left out, since its 4f electrons are held in the core.", "r²SCAN had relaxed the crystal to 12.83 Å³ per atom.", "Band gap (B3LYP): 6.30 eV, direct, at Γ. On this structure r²SCAN's gap is 4.83 eV, and direct."]}, "run_times": {"this_calculation": ["The learned potential PET-OMat, first guess at the structure, which DFT may not use (18 atoms): 13 s on 4 vCPUs (AMD EPYC).", "Our DFT code, r²SCAN single point, 2 runs (18 atoms): 13 s (15 k-points) and 22 s (48 k-points, spin-polarised) on 4 vCPUs (AMD EPYC).", "Our DFT code, r²SCAN single point, 2 runs (18 atoms): 12 s (192 k-points) and 13 s (180 k-points) on 16 vCPUs (AMD EPYC).", "Our DFT code, r²SCAN relaxation (18 atoms, 48 k-points, 6 steps): 11 s on 16 vCPUs (AMD EPYC).", "Our DFT code, B3LYP relaxation (18 atoms, 15 k-points, 8 steps): 3.6 min on 16 vCPUs (AMD EPYC).", "Our DFT code, r²SCAN single point with band energies (18 atoms, 48 k-points, bands at 94 k-points): 20 s on 16 vCPUs (AMD EPYC).", "Our DFT code, r²SCAN single point with band energies (18 atoms, 48 k-points, bands at 20 k-points): 25 s on 4 vCPUs (AMD EPYC).", "Our DFT code, B3LYP single point with band energies (18 atoms, 24 k-points, bands at 1 k-point): 34 s on 16 vCPUs (AMD EPYC).", "Together these used 87 vCPU-minutes."]}}